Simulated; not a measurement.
{"formula": "HfZr2Ru3", "space_group": "P4/mmm", "property": "Mössbauer parameters", "of": {"nucleus": "99Ru"}, "method": {"name": "r²SCAN", "program": "dft", "known_error": "In our tests its isomer shifts missed 11 measured ones by 0.06 mm/s on average, of a range of 1.9."}, "notes": ["The parameters are for atoms at rest. Velocities are for the γ ray of 89.4 keV. The coupling is eQVzz, for the excited level's tabulated quadrupole moment Q of +231 mb (Stone, IAEA, INDC(NDS)-0833, 2021). A site's number counts its element's sites in the structure's order.", "The isomer shift is against Ru metal, from the density at the nucleus by a straight line that is fitted to the measured shifts of 11 sites. Four of those are complex ions, which we calculated in salts of our own choice. We haven't compared this nucleus's calculated couplings with measured ones.", "Spin–orbit coupling is left out, which can move the gradients at and beside Hf. In our tests it moved some heavy elements' by next to nothing, and Bi's in Bi₂Se₃ by over half."], "caution": "Some of these results are doubtful; see the notes after them.", "values": {"sites": {"Ru1": {"isomer_shift_mm_per_s": -0.04, "quadrupole_coupling_mm_per_s": 0.01, "Vzz_1e21_V_per_m2": 0.188, "asymmetry": 0, "Vzz_axis": "along c"}, "Ru2": {"isomer_shift_mm_per_s": -0.08, "quadrupole_coupling_mm_per_s": -0.01}}, "mean_isomer_shift_mm_per_s": -0.06}, "structure": {"cell": {"a": 3.25, "c": 9.747}, "sites": [["Hf", "1a", 0, 0, 0], ["Zr", "2g", 0, 0, 0.3327], ["Ru", "1d", 0.5, 0.5, 0.5], ["Ru", "2h", 0.5, 0.5, 0.1646]], "relaxed_in": "r²SCAN", "starting_structure": "a calculated one from the Alexandria database"}, "ground_state": {"method": "r²SCAN", "program": "dft", "energy_above_hull_meV_per_atom": 1, "magnetic_order": "none"}, "notes_on_the_results": {"notes": ["At Ru2, a coarser mesh of k-points changes the quadrupole coupling by 0.01 mm/s.", "So its gradient, in 10²¹ V/m², isn't given as a value: Vzz = −0.153 along c and η = 0.", "By Löwdin's projections, Ru1's d orbitals hold 7.43 electrons, and dxy + dx²−y² − (dxz + dyz)/2 − dz² is 0.00, with z along the axis of Vzz; Ru2's d orbitals hold 7.43 electrons, and dxy + dx²−y² − (dxz + dyz)/2 − dz² is −0.01, with z along the axis of Vzz. These counts move charge from anions to cations, so they compare only between sites with like neighbours, and to about 0.03 electron. A positive imbalance makes Vzz more positive, but uneven p orbitals, which aren't counted, often outweigh it."]}, "run_times": {"this_property": ["r²SCAN single point with electric field gradients (6 atoms, 3,888 k-points): 16 s on 16 vCPUs (AMD EPYC).", "r²SCAN single point with electric field gradients (6 atoms, 1,800 k-points): 21 s on 4 vCPUs (AMD EPYC).", "r²SCAN single point (6 atoms, 864 k-points): 16 s on 4 vCPUs (AMD EPYC).", "Together these used 6.7 vCPU-minutes."]}}